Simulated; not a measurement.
{"material": "Fm-3m YP(100) on Im-3m Nb(110)", "family": "joints between two conductors", "design": {"substrate": "Nb", "film": "YP", "fit": 1}, "method": "One abrupt interface between two stoichiometric slabs in vacuum, at 0 K, with the film strained to the substrate. Indices are on the axes of each space group's standard setting. Each crystal was relaxed beforehand in r²SCAN+rVV10 in VASP. The learned potential PET-MAD ranked its faces and endings, and with D3 chose the arrangement, and but for magnetic metals and some other magnets set the film's thinning and inner displacements and each slab's far face, which DFT holds as they are. r²SCAN+rVV10 in our DFT code (PAW, 480 eV, dipole correction) relaxed up to 6 Å on each side of the interface, and the same atoms of each slab alone, for up to three pairs of endings. The values are those of the pair with the highest work of separation less the cost of its two cuts, which is the potential's less what the bare slabs gain in DFT.", "check_against_measurements": {"summary": "The works were compared with published values for 30 pairs. The 6 pairs of solid elements, whose values rest on estimated surface energies, were 0.27 J/m² off (root mean square), but the 24 of a metal on a carbide, nitride or boride, mostly measured as liquid drops and then raised by 28% (the median by which the solid metals' calculated surface energies exceed their liquids' measured surface tensions), were 1.3 J/m² too high on average, and their differences hardly beat predicting none (1.15 against 1.26 J/m²). The work functions of 41 faces, nearly all of elements, were 0.31 eV off, and 0.11 eV too low on average. Works between other compounds, and the distance, are unchecked. About a fifth of the library was added after this comparison: most of its magnets, ordered alloys and semimetals, every crystal of over 24 atoms, and those with Pr, Nd or a noble gas.", "properties": {"work of separation": {"bar": "missed, with an error in a change of 1.18 J/m², against a bar of 0.45 and 1.44 for predicting no change", "least_change_taken_as_resolved": "1.45 J/m²"}, "contact potential": {"bar": "missed, with an error in a change of 0.41 eV, against a bar of 0.30 and 0.82 for predicting no change", "least_change_taken_as_resolved": "0.45 eV"}}}, "warnings": ["Nothing tests how far the two crystals would react in time, or whether this interface could be grown. Other faces, endings or oxygen contents can give very different values."], "caution": "Some of these results are doubtful; see the notes after them.", "substrate": {"formula": "Nb", "space_group": "Im-3m", "lattice_lengths_A": [3.294, 3.294, 3.294], "face": "(110)", "cells_in_the_ending": 1, "outer_planes_before_relaxing": "Nb, Nb at 2.3 Å", "bare_work_function_eV": 4.7}, "film": {"formula": "YP", "space_group": "Fm-3m", "lattice_lengths_A": [5.67, 5.67, 5.67], "face": "(100)", "cells_in_the_ending": 1, "outer_planes_before_relaxing": "YP, YP at 2.8 Å", "on_the_relaxed_bare_face": "each element's outermost atom lies at a depth of 0.0 Å for P and 0.1 Å for Y", "note": "The lattice lengths are the unstrained crystal's, and the bare levels the strained film's.", "bare_work_function_eV": 4.02}, "fit": "5 cells of YP(100) on 10 of Nb(110), with [001] along [1-13], in 76.7 Å² and 100 atoms; the film is strained by −0.6% and −3.9% in the plane and +0.6% along its normal", "values": {"work_of_separation_J_per_m2": 2.57, "shortest_distance_across_A": 2.54, "contact_potential_eV": -0.68}, "standard_errors": {}, "definitions": {"work_of_separation_J_per_m2": "The energy to part the interface into two relaxed slabs, with the film still strained.", "shortest_distance_across_A": "The shortest distance between an atom of the substrate and one of the film.", "contact_potential_eV": "The film's work function less the substrate's, on the bare faces that join."}, "search": ["the learned potential PET-MAD, with D3's dispersion, relaxed 32 placings, and has a work of separation of 2.61 J/m² for this one", "YP ends, before relaxing and in one cell of its face, in YP, YP at 2.8 Å"], "other_endings": [], "bonding": "shortest distance across 2.54 Å (P–Nb, the film's atom first); contacts within 1.17 times their covalent radii and 0.7 Å of both atoms' shortest: P–Nb 16.9 per nm² at 2.54–2.81 Å, Y–Nb 13.0 per nm² at 3.02–3.34 Å", "structure": {"cell_A": [[0.951, 5.379, 0.0], [-14.264, 0.0, 0.0], [0.0, 0.0, 38.4]], "symbols": "Nb Nb Nb Nb Nb Nb Nb Nb Nb Nb Nb Nb Nb Nb Nb Nb Nb Nb Nb Nb Nb Nb Nb Nb Nb Nb Nb Nb Nb Nb Nb Nb Nb Nb Nb Nb Nb Nb Nb Nb Nb Nb Nb Nb Nb Nb Nb Nb Nb Nb Y P Y P Y P Y P Y P Y P Y P Y P Y P Y P Y P Y P Y P Y P Y P Y P Y P Y P Y P Y P Y P Y P Y P Y P Y P", "substrate_atoms": 50, "positions_from_the_learned_potential_A": [[-10.46, 5.38, 7.59], [-10.46, 1.34, 9.81], [-11.41, -0.0, 12.16], [-10.44, 1.41, 14.5], [-11.34, 0.21, 16.94], [-12.37, 2.69, 7.59], [-11.41, 4.03, 9.81], [-12.36, 2.69, 12.16], [-11.39, 4.13, 14.5], [-12.29, 3.01, 16.74], [-7.61, 5.38, 7.59], [-7.61, 1.34, 9.81], [-8.56, -0.0, 12.16], [-7.62, 1.3, 14.48], [-8.55, 0.01, 16.92], [-9.51, 2.69, 7.59], [-8.56, 4.03, 9.81], [-9.51, 2.69, 12.16], [-8.54, 4.09, 14.49], [-9.46, 2.74, 16.73], [-4.76, 5.38, 7.59], [-4.76, 1.34, 9.81], [-5.71, -0.0, 12.16], [-4.76, 1.26, 14.5], [-4.8, 5.18, 16.93], [-6.66, 2.69, 7.59], [-5.71, 4.03, 9.81], [-6.66, 2.69, 12.16], [-5.71, 3.98, 14.5], [-6.7, 2.65, 16.72], [-1.9, 5.38, 7.59], [-1.9, 1.34, 9.81], [-2.85, -0.0, 12.16], [-1.89, 1.32, 14.48], [-1.94, 5.18, 16.74], [-3.81, 2.69, 7.59], [-2.86, 4.03, 9.81], [-3.8, 2.69, 12.16], [-2.86, 3.96, 14.48], [-3.87, 2.38, 16.76], [0.95, 5.38, 7.59], [-13.32, 1.34, 9.81], [0.0, 0.0, 12.16], [-13.29, 1.43, 14.48], [-14.21, 0.21, 16.74], [-0.95, 2.69, 7.59], [-0.0, 4.03, 9.81], [-0.95, 2.69, 12.16], [0.0, 4.07, 14.48], [-0.95, 2.69, 16.99], [-3.68, 3.23, 30.69], [-4.15, 0.54, 30.81], [-4.16, 0.54, 27.95], [-3.68, 3.23, 27.92], [-3.68, 3.23, 25.09], [-4.16, 0.54, 25.09], [-4.15, 0.6, 22.29], [-3.69, 3.29, 22.27], [-3.58, 3.42, 19.54], [-4.15, 0.73, 18.87], [-9.2, 4.31, 30.69], [-9.67, 1.62, 30.81], [-9.67, 1.62, 27.95], [-9.2, 4.31, 27.92], [-9.2, 4.31, 25.09], [-9.67, 1.62, 25.09], [-9.68, 1.58, 22.26], [-9.21, 4.27, 22.24], [-9.2, 4.13, 19.51], [-9.76, 1.42, 18.92], [-6.91, 1.08, 30.69], [-6.44, 3.77, 30.81], [-6.44, 3.77, 27.95], [-6.92, 1.08, 27.92], [-6.92, 1.08, 25.09], [-6.44, 3.77, 25.09], [-6.44, 3.81, 22.27], [-6.91, 1.12, 22.24], [-6.91, 1.25, 19.51], [-6.36, 3.96, 18.91], [-1.4, 0.0, 30.69], [-0.92, 2.69, 30.81], [-0.92, 2.69, 27.95], [-1.4, 0.0, 27.92], [-1.4, 0.0, 25.09], [-0.92, 2.69, 25.09], [-0.92, 2.69, 22.27], [-1.4, 0.01, 22.27], [-1.4, 0.0, 19.5], [-0.92, 2.69, 19.51], [-12.43, 2.15, 30.69], [-11.95, 4.85, 30.81], [-11.95, 4.84, 27.95], [-12.43, 2.16, 27.92], [-12.43, 2.16, 25.09], [-11.96, 4.85, 25.09], [-11.97, 4.79, 22.29], [-12.42, 2.1, 22.26], [-12.52, 1.96, 19.53], [-11.98, 4.65, 18.86]], "relaxed_positions_A": [[-10.46, 5.38, 7.59], [-10.46, 1.34, 9.81], [-11.41, 0.0, 12.16], [-10.45, 1.4, 14.45], [-11.34, 0.2, 16.89], [-12.37, 2.69, 7.59], [-11.41, 4.03, 9.81], [-12.36, 2.69, 12.16], [-11.4, 4.11, 14.48], [-12.27, 2.97, 16.71], [-7.61, 5.38, 7.59], [-7.61, 1.34, 9.81], [-8.56, 0.0, 12.16], [-7.62, 1.31, 14.45], [-8.55, 0.0, 16.88], [-9.51, 2.69, 7.59], [-8.56, 4.03, 9.81], [-9.51, 2.69, 12.16], [-8.54, 4.08, 14.45], [-9.44, 2.74, 16.68], [-4.76, 5.38, 7.59], [-4.76, 1.34, 9.81], [-5.71, 0.0, 12.16], [-4.76, 1.27, 14.48], [-4.81, 5.19, 16.89], [-6.66, 2.69, 7.59], [-5.71, 4.03, 9.81], [-6.66, 2.69, 12.16], [-5.71, 3.98, 14.45], [-6.73, 2.65, 16.67], [-1.9, 5.38, 7.59], [-1.9, 1.34, 9.81], [-2.85, 0.0, 12.16], [-1.89, 1.33, 14.47], [-1.93, 5.21, 16.73], [-3.81, 2.69, 7.59], [-2.86, 4.03, 9.81], [-3.8, 2.69, 12.16], [-2.86, 3.97, 14.46], [-3.89, 2.42, 16.72], [0.95, 5.38, 7.59], [-13.32, 1.34, 9.81], [0.0, 0.0, 12.16], [-13.3, 1.42, 14.46], [-14.22, 0.18, 16.73], [-0.95, 2.69, 7.59], [-0.0, 4.03, 9.81], [-0.95, 2.69, 12.16], [-0.0, 4.06, 14.46], [-0.95, 2.69, 16.98], [-3.69, 3.23, 30.74], [-4.16, 0.54, 30.86], [-4.16, 0.54, 27.99], [-3.69, 3.23, 27.97], [-3.69, 3.23, 25.14], [-4.17, 0.54, 25.14], [-4.16, 0.59, 22.37], [-3.71, 3.28, 22.28], [-3.6, 3.41, 19.55], [-4.17, 0.72, 18.85], [-9.2, 4.3, 30.74], [-9.68, 1.62, 30.86], [-9.68, 1.61, 27.99], [-9.21, 4.31, 27.97], [-9.21, 4.31, 25.14], [-9.68, 1.62, 25.14], [-9.69, 1.58, 22.34], [-9.21, 4.28, 22.26], [-9.21, 4.16, 19.53], [-9.78, 1.42, 18.88], [-6.92, 1.08, 30.74], [-6.44, 3.77, 30.86], [-6.45, 3.77, 27.99], [-6.92, 1.08, 27.97], [-6.92, 1.08, 25.14], [-6.45, 3.77, 25.14], [-6.44, 3.8, 22.35], [-6.92, 1.11, 22.25], [-6.93, 1.23, 19.53], [-6.36, 3.96, 18.86], [-1.41, 0.0, 30.74], [-0.93, 2.69, 30.86], [-0.93, 2.69, 27.99], [-1.41, 0.0, 27.97], [-1.41, 0.0, 25.14], [-0.93, 2.69, 25.14], [-0.93, 2.69, 22.31], [-1.41, 0.0, 22.3], [-1.41, 0.0, 19.56], [-0.94, 2.69, 19.52], [-12.44, 2.15, 30.74], [-11.96, 4.84, 30.86], [-11.96, 4.84, 27.99], [-12.44, 2.15, 27.97], [-12.44, 2.15, 25.14], [-11.96, 4.84, 25.14], [-11.97, 4.8, 22.37], [-12.42, 2.11, 22.28], [-12.54, 1.97, 19.55], [-11.97, 4.66, 18.84]], "largest_force_eV_per_A": 0.019}, "notes_on_the_results": {"warnings": ["YP has few states at its Fermi level, which its faces, strain or doping can therefore move, and it's calculated without spin–orbit coupling."]}, "run_times": ["structure search with the learned potential PET-MAD and D3 (100 atoms): 58 s on 16 vCPUs (AMD EPYC).", "r²SCAN+rVV10 relaxation of a slab in our DFT code, 3 runs (50 to 100 atoms): 27 to 521 s each on 16 vCPUs (AMD EPYC, Intel Xeon).", "r²SCAN+rVV10 single point of a slab in our DFT code (100 atoms): 286 s on 60 vCPUs (Intel Xeon).", "r²SCAN+rVV10 single point of a slab in our DFT code, 2 runs (50 atoms): 71 to 271 s each on 16 vCPUs (Intel Xeon)."]}